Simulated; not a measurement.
{"formula": "HfSi", "space_group": "Pnma", "property": "phonon-limited electrical resistivity", "method": {"name": "Harmonic phonons and their coupling to the electrons by linear response in r²SCAN, without spin–orbit coupling, and then the Boltzmann equation, whose result our own script scales to the converged plasma energy", "program": "dft", "known_error": "In our tests it gave 0.35 to 1.6 times the measured resistivities of 37 compounds, and typically 0.85 times."}, "notes": ["The mesh of phonons stands for a supercell 11 Å wide. The electrons' smearing of 0.4 eV, with which the phonons were calculated, can hide a weak charge-density wave. For the sums over the Fermi surface, the phonons and their coupling were interpolated onto a much denser mesh.", "The resistivity that is given without an axis is the inverse of the conductivity's mean over directions, the mean free path is a mean too, and the plasma energy a root mean square.", "In our tests on 20 superconductors, λ in r²SCAN was typically 1.5 times the value inferred from experiment."], "values": {"resistivity_300K_microohm_cm": 18, "resistivity_by_axis_300K_microohm_cm": {"a": 18, "b": 17, "c": 18}, "resistivity_rise_300K_percent_per_K": 0.39, "resistivity_77K_microohm_cm": 2.4, "resistivity_of_8nm_wire_along_best_of_three_axes_300K_microohm_cm": 52, "current_weighted_mean_free_path_300K_nm": 19, "drude_lifetime_300K_fs": 32, "electronic_thermal_conductivity_by_wiedemann_franz_300K_W_per_m_K": 41, "plasma_energy_eV": 2.9, "plasma_energy_by_axis_eV": {"a": 2.9, "b": 3.0, "c": 2.9}, "root_mean_square_fermi_speed_1e6_m_per_s": 0.56, "states_of_both_spins_at_fermi_level_per_eV_per_atom": 0.18, "electron_phonon_coupling_lambda": 0.14, "transport_electron_phonon_coupling": 0.14, "phonon_energy_below_which_half_of_the_transport_coupling_lies_meV": 17, "phonon_energy_below_which_half_of_the_resistivity_at_77K_lies_meV": 15}, "structure": {"cell": {"a": 6.868, "b": 3.772, "c": 5.226}, "sites": [["Hf", "4c", 0.1755, 0.25, 0.1257], ["Si", "4c", 0.043, 0.25, 0.6392]], "relaxed_in": "r²SCAN", "starting_structure": "a measured one from the Crystallography Open Database"}, "ground_state": {"method": "r²SCAN", "program": "dft", "energy_above_hull_meV_per_atom": 0, "magnetic_order": "none"}, "notes_on_the_results": {"notes": ["In μΩ cm, the resistivity is 1207 times the transport coupling, λ_tr, over the square of the plasma energy in eV, times 0.91 for how fully 300 K excites the phonons, and times 1.00 for the rest: the current favours the states that scatter least, and the bands change within kT of the Fermi level. The rise with temperature and the value at 77 K are by Ziman's formula, which at 77 K lay 10 to 80% above the full Boltzmann equation in our tests.", "The wire is a square one along b, the best of three directions at right angles, whose walls scatter every electron diffusely. Wires in other directions may differ: in our two tests on cubic metals, they gave up to 7% more in NiAl, and about twice as much in ReO₃.", "The mean free path isn't scaled to the converged plasma energy, and its convergence with the mesh for the Fermi surface wasn't checked. With an eighth of the points on the mesh for the Fermi surface, the resistivity comes out 7% lower, and changes by up to 9% along single directions, and the wire's differs by 5%. That is usually mostly the coarser mesh's own error, and no error bar. The full mesh's density of states is within 3% of the converged one. The phonons' own mesh wasn't refined. At q = (0, 0.5, 0), q = (0, 0.5, 0.5), q = (0.5, 0, 0), q = (0.5, 0, 0.5), q = (0.5, 0.5, 0) and q = (0.5, 0.5, 0.5) in the reciprocal axes of the cell that is given, where a distortion would double the primitive cell, the phonons are merely interpolated, so an instability there could be missed."]}, "run_times": {"this_property": ["r²SCAN single point, 2 runs (8 atoms): 4 s (72 k-points) and 17 s (630 k-points) on 4 vCPUs.", "r²SCAN relaxation (8 atoms, 280 k-points, 3 steps): 8 s on 4 vCPUs (AMD EPYC 9R45).", "r²SCAN DFPT electron–phonon coupling with its ground state, Boltzmann resistivity and Eliashberg equations (8 atoms, 324 k-points, 12-point q-mesh, 6,144-point fine k- and q-mesh): 78 min on 60 vCPUs (Intel Xeon).", "Together these used 78 vCPU-hours."]}}